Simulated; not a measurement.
{"material": "amorphous SiO₂/largely crystalline HfO₂ with an oxide layer of 75% Ag and 25% Mg", "family": "dipole layers between amorphous silica and largely crystalline hafnia", "design": {"dopant": "Mg", "codopant": "Ag", "share": 75}, "added_cations_1e14_per_cm2": {"Ag": 5.44, "Mg": 1.81}, "method": "Learned potentials made this structure. NEP89 quenched the two films, and PET-MAD relaxed them, and then, with every mass set to 25 u, melted the middle of the stack at 5000 K, held it at 3200 K for 4.5 ps, cooled it to 1400 K in 9 ps and then to 100 K, and relaxed it. r²SCAN at 500 eV (PAW, Γ point, dipole correction) then relaxed it for up to 12 steps, towards 0.12 eV/Å. Atoms tagged 0 stayed where the potentials put them, and those tagged 2 moved as one body. The undoped stacks' and crystalline oxides' values were calculated beforehand in the DFT code, with the same PAW files. A threshold shift is the vacuum step of a blank, which is the same stack with a layer of HfO₂, less this stack's.", "check_against_measurements": "This method missed its check: for six elements, differences between mean shifts were 0.32 V off, where 0.25 was allowed and predicting no change gives 0.44. That supports a large change's direction, and not its size. The other quantities are unchecked. No measured shift was compared for Ag.", "limits": "There is no silicon channel, gate metal or fixed charge, and the layer was put at the interface by hand. The potentials have no explicit long-range electrostatics. PET-MAD's energies favour large dipoles more than r²SCAN's do, so it probably exaggerates differences between layers. The slab's free faces can set its gap. The melt's height is fixed by an assumed volume for each oxide, which the added thickness mostly repeats.", "note": "This is one small glass. Its step scatters from glass to glass by 0.6 to 1.2 V, depending on the layer, so only the mean of many is a prediction. A state's shares are as the DFT code divides it among the atoms, and another division would give other shares.", "zero_of_the_shifts": "The blank only adds HfO₂ to HfO₂, which should shift nothing, yet its vacuum step lies 0.26 ± 0.05 V from that of the stack with no layer, for an unknown cause. So the zero of these shifts is unsure by about that much, and those from the blank were mostly more negative than the measured ones.", "threshold_shift_of_all_cells_V": {"mean": -0.831, "standard_error": 0.078, "cells": 123, "mean_from_the_stack_with_no_layer": -0.569}, "r2SCAN": {"vacuum_step_hafnia_less_silica_eV": -1.252, "slab_gap_eV": 2.702, "highest_filled_state_shares": {"Si": 0.01, "O": 0.36, "Hf": 0.01, "Ag": 0.61, "Mg": 0.01}, "lowest_empty_state_shares": {"Si": 0.04, "O": 0.41, "Hf": 0.02, "Ag": 0.52, "Mg": 0.01}, "threshold_shift_V": -0.661, "largest_force_left_eV_per_angstrom": 0.176, "dopants": {"Ag": {"effective_coordination_number": 2.16, "oxygen_bond_angstrom": 2.19, "share_of_its_oxygens_on_Si": 0.78, "share_of_its_oxygens_on_Hf": 0.44}, "Mg": {"effective_coordination_number": 4.36, "oxygen_bond_angstrom": 2.045, "share_of_its_oxygens_on_Si": 0.12, "share_of_its_oxygens_on_Hf": 0.88}}, "Si_O_Si_bridges": 41, "oxygens_on_one_Si": 14, "O_O_bonds": 0}, "structure_from_the_learned_potentials": {"cell_angstrom": [10.5, 10.5, 29.0], "elements": "Si Si O O O O Si Si O Si Si Si O O Si O O O O O Si Si Si O Si Si O O Si Si O Si O O O O O Si Si O O O O O O O O O O O Si O Si O O O Si O O O Si O O O O O O O O Si Si O O O O O O O O Hf Hf O Hf Hf O O Hf O O Hf Hf O O O Hf O O O O O O O Hf O O Hf Hf Hf Hf O O Hf Hf O O O Hf Hf O O O O O O Hf O O Hf Hf O O O O Hf O O Hf O O O Hf O Hf O Ag Ag Mg O O Ag O Ag Ag Ag O Mg O", "tags": "0101000101110111110101010110000011101111000110111011010110100001100110101222221122222221122112121212111111122221122122211121221212122111112211111111111111111", "positions_angstrom": [[0.085, 1.847, 6.531], [0.886, 7.878, 9.376], [5.733, 1.923, 9.194], [4.226, 5.199, 11.986], [9.48, 2.924, 5.9], [9.494, 8.159, 6.471], [8.336, 3.964, 6.527], [10.259, 7.638, 11.916], [6.788, 7.422, 6.242], [3.271, 3.957, 11.523], [6.845, 1.224, 10.091], [1.351, 8.94, 14.013], [6.843, 3.628, 5.952], [3.116, 5.832, 16.07], [5.215, 9.459, 10.771], [3.3, 2.694, 12.481], [5.585, 9.017, 12.296], [8.869, 7.873, 11.102], [8.656, 5.58, 6.423], [7.085, 0.324, 13.66], [0.212, 9.227, 6.822], [0.22, 4.46, 11.464], [4.4, 2.756, 8.799], [1.795, 4.576, 11.222], [8.275, 7.118, 6.903], [8.74, 6.761, 9.885], [0.934, 8.234, 10.952], [4.267, 8.167, 5.46], [3.259, 9.254, 6.21], [3.869, 7.798, 8.578], [1.657, 8.867, 6.099], [5.261, 3.991, 6.213], [3.037, 0.779, 17.9], [7.928, 5.51, 10.438], [0.361, 6.1, 16.471], [4.216, 2.88, 5.588], [3.972, 0.004, 10.829], [0.034, 0.594, 15.568], [5.727, 9.89, 13.733], [3.732, 3.485, 10.03], [1.594, 2.156, 5.982], [10.28, 0.24, 6.335], [2.362, 7.375, 9.006], [4.789, 8.094, 9.904], [8.88, 1.569, 12.144], [8.092, 7.309, 8.523], [6.53, 10.125, 10.071], [1.762, 7.691, 14.919], [8.338, 1.556, 9.549], [3.715, 9.208, 7.781], [10.285, 1.86, 12.863], [10.32, 5.969, 12.044], [5.203, 6.975, 6.139], [5.855, 8.923, 14.955], [8.313, 3.641, 8.108], [1.047, 1.121, 12.257], [7.425, 1.705, 12.888], [0.012, 2.103, 8.133], [10.323, 6.626, 9.312], [4.516, 6.73, 7.579], [3.172, 1.799, 6.259], [5.078, 5.465, 5.514], [3.427, 1.845, 7.87], [7.24, 2.99, 13.837], [9.999, 3.662, 10.221], [3.462, 0.288, 5.703], [4.916, 3.97, 7.826], [9.66, 9.85, 16.121], [6.489, 1.825, 11.556], [9.313, 2.744, 9.001], [1.871, 6.812, 16.259], [0.502, 9.185, 8.441], [1.306, 10.332, 14.864], [4.329, 4.211, 21.727], [1.853, 2.456, 23.485], [4.662, 5.961, 23.539], [9.911, 2.454, 23.54], [1.853, 5.958, 23.486], [8.145, 0.786, 17.867], [9.466, 6.11, 18.13], [3.219, 9.458, 22.012], [7.102, 9.459, 23.484], [5.807, 7.707, 23.114], [0.555, 4.203, 23.115], [4.329, 0.709, 21.728], [1.801, 7.708, 21.526], [0.554, 7.704, 23.113], [8.092, 9.404, 19.804], [8.287, 2.43, 19.889], [0.557, 0.704, 23.115], [8.47, 9.457, 22.012], [0.58, 5.631, 19.179], [2.991, 6.04, 19.894], [9.581, 0.705, 21.727], [3.046, 0.676, 12.45], [7.052, 7.704, 21.526], [3.287, 4.061, 17.925], [1.853, 9.456, 23.485], [10.333, 7.945, 18.721], [7.103, 5.96, 23.486], [8.704, 4.159, 17.916], [5.827, 3.777, 17.599], [6.999, 4.126, 19.32], [5.78, 5.782, 19.236], [5.753, 2.434, 19.753], [1.703, 7.575, 19.412], [2.005, 4.243, 19.438], [3.218, 5.96, 22.012], [5.804, 0.707, 23.114], [4.661, 9.457, 23.539], [7.099, 2.456, 23.484], [4.408, 2.343, 18.259], [9.193, 9.463, 18.017], [9.912, 5.955, 23.537], [1.802, 4.207, 21.529], [5.963, 5.866, 15.837], [8.468, 2.454, 22.013], [8.469, 5.955, 22.012], [4.659, 2.46, 23.54], [5.579, 9.458, 19.592], [3.089, 2.43, 19.932], [5.565, 0.775, 17.693], [9.579, 4.203, 21.728], [5.182, 7.715, 17.729], [3.219, 2.459, 22.012], [7.051, 0.706, 21.528], [0.674, 2.705, 19.272], [5.804, 4.208, 23.115], [9.553, 2.256, 18.218], [7.049, 4.209, 21.529], [8.251, 5.983, 19.808], [1.802, 0.709, 21.527], [9.58, 7.706, 21.725], [6.585, 7.705, 19.353], [4.482, 0.435, 13.784], [2.28, 7.776, 17.519], [6.764, 0.628, 19.398], [2.649, 9.394, 19.789], [4.33, 7.709, 21.725], [9.911, 9.455, 23.539], [1.782, 0.798, 19.403], [0.248, 1.743, 16.682], [4.729, 5.62, 17.33], [2.495, 9.186, 12.919], [7.508, 4.589, 12.378], [5.16, 5.367, 13.95], [6.465, 7.703, 16.171], [10.434, 8.424, 13.309], [7.933, 7.68, 17.645], [0.022, 4.786, 14.73], [9.917, 1.509, 14.387], [3.453, 7.248, 12.403], [6.581, 2.082, 15.849], [5.725, 5.489, 10.183], [10.464, 3.541, 12.825], [4.238, 9.574, 18.06], [10.482, 0.226, 18.886]]}, "structure_after_r2SCAN": {"cell_angstrom": [10.5, 10.5, 29.0], "elements": "Si Si O O O O Si Si O Si Si Si O O Si O O O O O Si Si Si O Si Si O O Si Si O Si O O O O O Si Si O O O O O O O O O O O Si O Si O O O Si O O O Si O O O O O O O O Si Si O O O O O O O O Hf Hf O Hf Hf O O Hf O O Hf Hf O O O Hf O O O O O O O Hf O O Hf Hf Hf Hf O O Hf Hf O O O Hf Hf O O O O O O Hf O O Hf Hf O O O O Hf O O Hf O O O Hf O Hf O Ag Ag Mg O O Ag O Ag Ag Ag O Mg O", "tags": "0101000101110111110101010110000011101111000110111011010110100001100110101222221122222221122112121212111111122221122122211121221212122111112211111111111111111", "positions_angstrom": [[0.085, 1.847, 6.531], [0.875, 7.858, 9.368], [5.733, 1.923, 9.194], [4.249, 4.956, 12.127], [9.48, 2.924, 5.9], [9.494, 8.159, 6.471], [8.336, 3.964, 6.527], [10.288, 7.418, 11.937], [6.788, 7.422, 6.242], [3.332, 3.703, 11.609], [6.844, 1.155, 10.033], [1.423, 8.566, 14.107], [6.843, 3.628, 5.952], [3.17, 5.388, 16.184], [5.303, 9.344, 10.758], [3.45, 2.406, 12.525], [5.765, 8.822, 12.225], [8.884, 7.684, 11.154], [8.656, 5.58, 6.423], [7.157, 0.082, 13.693], [0.212, 9.227, 6.822], [0.251, 4.221, 11.568], [4.4, 2.756, 8.799], [1.833, 4.296, 11.424], [8.275, 7.118, 6.903], [8.758, 6.676, 9.844], [0.906, 8.115, 10.969], [4.267, 8.167, 5.46], [3.259, 9.254, 6.21], [3.869, 7.798, 8.578], [1.657, 8.867, 6.099], [5.261, 3.991, 6.213], [3.027, 0.277, 17.973], [7.924, 5.407, 10.334], [0.427, 5.657, 16.547], [4.216, 2.88, 5.588], [4.028, -0.169, 10.912], [0.025, 0.178, 15.609], [5.877, 9.554, 13.745], [3.723, 3.395, 10.068], [1.594, 2.156, 5.982], [10.28, 0.24, 6.335], [2.362, 7.375, 9.006], [4.823, 8.006, 9.892], [8.995, 1.169, 12.101], [8.092, 7.309, 8.523], [6.532, 10.053, 9.956], [1.827, 7.309, 15.026], [8.329, 1.544, 9.518], [3.715, 9.208, 7.781], [10.343, 1.522, 12.897], [10.351, 5.748, 12.049], [5.203, 6.975, 6.139], [6.073, 8.435, 14.839], [8.313, 3.641, 8.108], [1.17, 0.847, 12.367], [7.55, 1.393, 12.85], [0.012, 2.103, 8.133], [10.33, 6.589, 9.258], [4.516, 6.73, 7.579], [3.172, 1.799, 6.259], [5.078, 5.465, 5.514], [3.427, 1.845, 7.87], [7.544, 2.776, 13.688], [10.01, 3.56, 10.271], [3.462, 0.288, 5.703], [4.916, 3.97, 7.826], [9.68, 9.418, 16.183], [6.561, 1.599, 11.569], [9.313, 2.744, 9.001], [1.93, 6.386, 16.347], [0.502, 9.185, 8.441], [1.347, 9.949, 14.966], [4.401, 3.634, 21.838], [1.925, 1.879, 23.596], [4.734, 5.384, 23.65], [9.984, 1.876, 23.651], [1.925, 5.381, 23.597], [8.181, 0.222, 18.029], [9.532, 5.579, 18.228], [3.291, 8.881, 22.123], [7.174, 8.882, 23.595], [5.879, 7.13, 23.225], [0.627, 3.626, 23.226], [4.401, 0.132, 21.839], [1.873, 7.131, 21.638], [0.626, 7.127, 23.224], [8.174, 8.822, 19.895], [8.365, 1.892, 20.02], [0.63, 0.127, 23.226], [8.542, 8.88, 22.123], [0.668, 5.065, 19.229], [3.058, 5.48, 19.996], [9.654, 0.128, 21.838], [3.149, 0.391, 12.577], [7.124, 7.127, 21.638], [3.382, 3.532, 18.031], [1.925, 8.879, 23.596], [10.379, 7.398, 18.855], [7.175, 5.382, 23.598], [8.762, 3.615, 18.021], [5.915, 3.227, 17.629], [7.086, 3.563, 19.426], [5.856, 5.208, 19.32], [5.839, 1.904, 19.811], [1.745, 7.006, 19.532], [2.091, 3.676, 19.538], [3.29, 5.383, 22.123], [5.876, 0.13, 23.226], [4.733, 8.88, 23.65], [7.171, 1.879, 23.595], [4.487, 1.761, 18.321], [9.254, 8.928, 18.079], [9.984, 5.378, 23.648], [1.874, 3.63, 21.64], [6.034, 5.398, 15.949], [8.54, 1.877, 22.124], [8.541, 5.378, 22.123], [4.731, 1.883, 23.651], [5.652, 8.82, 19.822], [3.192, 1.864, 20.026], [5.53, 0.082, 17.969], [9.651, 3.626, 21.839], [5.246, 7.186, 17.833], [3.291, 1.882, 22.123], [7.123, 0.129, 21.639], [0.759, 2.14, 19.366], [5.876, 3.631, 23.227], [9.607, 1.69, 18.345], [7.121, 3.632, 21.64], [8.331, 5.427, 19.913], [1.874, 0.132, 21.638], [9.652, 7.129, 21.836], [6.679, 7.14, 19.472], [4.571, 0.022, 13.891], [2.322, 7.305, 17.646], [6.807, 0.029, 19.535], [2.733, 8.831, 19.897], [4.402, 7.132, 21.836], [9.984, 8.878, 23.65], [1.846, 0.252, 19.506], [0.203, 1.325, 16.73], [4.775, 5.116, 17.447], [2.567, 8.85, 13.012], [7.632, 4.339, 12.205], [5.278, 5.054, 14.011], [6.491, 7.282, 16.234], [10.508, 8.099, 13.382], [8.007, 7.143, 17.713], [0.076, 4.287, 14.863], [9.951, 1.104, 14.404], [3.494, 6.968, 12.501], [6.832, 2.938, 15.675], [5.804, 5.819, 10.722], [10.454, 3.224, 12.875], [4.253, 8.986, 18.306], [10.559, -0.311, 18.925]]}, "run_times": ["melt and quench of 2 cells with the learned potential PET-MAD, 64 runs (157 atoms): 2,581 to 6,597 s each on 4 vCPUs (AMD EPYC, Intel Xeon).", "r²SCAN relaxation, 125 runs (157 atoms): 120 to 1,118 s each on 16 vCPUs (AMD EPYC, Intel Xeon).", "HSE06 single point, 4 runs (157 atoms): 373 to 488 s each on 16 vCPUs (AMD EPYC)."]}